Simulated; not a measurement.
{"formula": "Zr2CrRh", "space_group": "P4/mmm", "property": "magnetic ground state among collinear orders", "method": {"name": "r²SCAN", "program": "dft", "known_error": "On metals of V to Ni other than oxides and halides in our tests, it told rightly whether a magnet has a net moment or is an antiferromagnet in 82 of 96, made strong magnets' net moments 14% too large on average, and gave moments to 13 of 22 that have no magnetic order. Its competing phases and elements may have used any of our builds. Put on one zero, their energies agreed within 0.13 meV per atom in nine of ten, but about one magnetic run in fifty ended in another state."}, "notes": ["The moments are spins alone, and a site's is that within a sphere whose radius is about 0.4 of its atom's shortest bond.", "r²SCAN puts the magnetic metals Cr, Fe and Co too low in energy beside many of their compounds, so one that has been made can seem unstable, most of all where that element is among its competing phases.", "Plain r²SCAN's moments in the antiferromagnetic metals that we tested were about right where the measured ones are large, but 1 to 2 μB too high where those are about 2 μB or less. Plain r²SCAN also gives moments, small or large, to many metals that have no magnetic order."], "caution": "Some of these results are doubtful; see the notes after them.", "values": {"magnetic_order": "antiferromagnetic", "kind_of_order_is_decided_in_this_method": true, "net_moment_μB_per_formula_unit": 0.0, "site_moments_μB": {"Zr": [0.26, -0.26], "Cr": [2.04, -2.04]}, "list_of_orders": [{"order": "the ground state's order (spins opposed in none of the Cr–Cr pairs at 3.26 Å, none at 4.61 Å and all at 6.58 Å)", "energy_meV_per_magnetic_atom": -7.3}, {"order": "spins opposed in none of the Cr–Cr pairs at 3.26 Å, none at 4.61 Å and half at 6.58 Å", "energy_meV_per_magnetic_atom": -3.1}, {"order": "parallel spins", "energy_meV_per_magnetic_atom": 0}, {"order": "spins opposed in 1/4 of the Cr–Cr pairs at 3.26 Å, half at 4.61 Å and none at 6.58 Å", "energy_meV_per_magnetic_atom": 81}, {"order": "spins opposed in all of the Cr–Cr pairs at 3.26 Å, none at 4.61 Å and none at 6.58 Å", "energy_meV_per_magnetic_atom": 206}]}, "structure": {"cell": {"a": 3.261, "c": 6.594}, "sites": [["Zr", "2g", 0, 0, 0.2506], ["Cr", "1c", 0.5, 0.5, 0], ["Rh", "1d", 0.5, 0.5, 0.5]], "relaxed_in": "r²SCAN", "starting_structure": "a calculated one from the Alexandria database"}, "ground_state": {"method": "r²SCAN", "program": "dft", "energy_above_hull_meV_per_atom": 86}, "notes_on_the_results": {"notes": ["By their coarse meshes of k-points, the list's energies can be several meV off.", "Spins are parallel out to 6.52 Å, and opposed in all of the Cr–Cr pairs at 6.59 Å and in none at 7.29 Å. The spins form alternating (001) layers, 6.6 Å apart.", "This is the lowest state found from 14 collinear starts. The list's distances and energies, per Cr, are from rougher runs with fewer k-points, on the structure relaxed from parallel spins. With the two compared states relaxed and with the full k-points, this state lies 9.9 meV per Cr below parallel spins. The list leaves out further states, from +109 up."]}}